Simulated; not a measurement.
{"material": "amorphous C₇₆Si₁₃H₁₁ at 2.265 g/cm³", "family": "covalent amorphous films", "design": {"base": "C", "second": "H", "second_percent": 11, "third": "Si", "third_percent": 13, "fourth": null, "fourth_percent": 0, "packing": 78}, "nominal_atomic_percent": {"C": 76.0, "H": 11.0, "Si": 13.0}, "method": "Learned potentials (NEPs) cooled 6 melts of about 108 atoms (starting temperature 4000 K) at 35 to 140 K/ps, at the design's density. Of several coolings of each, the amorphous one of lowest energy was annealed by the learned potential PET-MAD. The amorphous ones were 5 from NEP89. r²SCAN+rVV10 then relaxed each glass's atoms at 0 K. Springs hindered gas molecules from forming while it was hot, and where there is Si they also hinder any O from bonding to C or H. The density is an input. So fast a quench leaves far more dangling bonds than a real film has, and the composition may really crystallise or unmix. VASP then calculated the cells in r²SCAN+rVV10 at one k-point, without spin. A cell counts as relaxed if no force is over 0.15 eV/Å. A learned potential proposes how the ions follow a strain or a field, and directions in which it slides are pinned. That can leave one cell's modulus a fifth too high. The moduli are Voigt's averages, an upper bound. Neighbours are counted within 0.4 Å of the sum of their covalent radii but not across four-membered rings, and their means are over the atoms other than hydrogen. The mean bond length averages each kind of bond's median, and leaves out bonds to hydrogen. The formation energy is from the elements' crystals and molecules, whose runs had their own cutoff and k-meshes, with no correction. The electrons' responses are plain r²SCAN's. The spectrum is of independent electrons on a finer mesh, with the empty bands raised by HSE06's shift. The index is at 633 nm, from ε∞ in a finite field, with that spectrum's dispersion. A defect's absorption can pull a cell's index below √ε∞.", "check_against_measurements": {"summary": "Against measurements on deposited films, at their measured densities, this method's mean error, and its root-mean-square error in a change, were: Young's modulus 15% high and 31% (9 cases, and 4 with no value); index 31% high and 76% (10 cases, and 7 with no value); dielectric constant κ 4% low and 23% (13 cases, and 1 with no value). Over amorphous materials of all sorts, they were 1% high and 2% for 50 bond lengths, and 1% high and 13% for 53 coordination numbers. The index did no better than predicting no change. No formation energy or thermal conductivity was compared.", "properties": {"Young's modulus": {"bar": "missed, with an error in a change of 31%, against a bar of 22% and 143% for predicting no change", "least_change_taken_as_resolved": "37%"}, "dielectric constant κ": {"bar": "missed, with an error in a change of 23%, against a bar of 15% and 40% for predicting no change", "least_change_taken_as_resolved": "27%"}, "mean bond length": {"bar": "missed, with an error in a change of 2.7% among films, against a bar of 2% and 22% for predicting no change", "least_change_taken_as_resolved": "4%"}, "mean coordination number": {"bar": "missed, with an error in a change of 13% (15% among films), against a bar of 10% and 69% for predicting no change", "least_change_taken_as_resolved": "17%"}}, "failed": {"refractive index": "an error in a change of 76%, against a bar of 3.5% and 18% for predicting no change"}}, "caution": "Some of these results are doubtful; see the notes after them.", "density_g_per_cm3": {"mean": 2.265, "standard_error": 0.0, "cells": 5}, "youngs_modulus_gpa": {"mean": 214.073, "standard_error": 7.951, "cells": 5}, "mean_coordination": {"mean": 3.343, "standard_error": 0.015, "cells": 5}, "mean_bond_length_angstrom": {"mean": 1.613, "standard_error": 0.004, "cells": 5}, "formation_energy_ev_per_atom": {"mean": 0.45, "standard_error": 0.017, "cells": 5}, "pressure_gpa": {"mean": -0.956, "standard_error": 1.357, "cells": 5}, "reuss_lower_bound_on_youngs_modulus_gpa": 192.713, "neighbours": {"C": {"C": {"number": 2.676, "median_distance_angstrom": 1.452}, "H": {"number": 0.136, "median_distance_angstrom": 1.092}, "Si": {"number": 0.423, "median_distance_angstrom": 1.906}}, "H": {"C": {"number": 0.933, "median_distance_angstrom": 1.092}, "Si": {"number": 0.067, "median_distance_angstrom": 1.49}}, "Si": {"C": {"number": 2.486, "median_distance_angstrom": 1.906}, "H": {"number": 0.057, "median_distance_angstrom": 1.49}, "Si": {"number": 1.429, "median_distance_angstrom": 2.363}}}, "notes_on_the_results": {"remarks": ["1 of the 6 melts ended with crystallites or stacked layers, and is left out.", "Cell 1 gave no response to a field. Its gap in r²SCAN is under 0.25 eV, which is too narrow for a finite field.", "Cell 2 gave no response to a field. The electrons didn't reach self-consistency.", "Cell 4 gave no response to a field. Its gap in r²SCAN is under 0.25 eV, which is too narrow for a finite field.", "HSE06's highest filled and lowest empty levels at Γ, which may be a defect's, lie 0.40, 0.26, 0.30 eV apart in the cells. It puts the six levels on each side of the gap 0.44 eV further apart, on average, than r²SCAN does."]}, "run_times": ["melt and quenches on learned NEPs in LAMMPS, and an anneal on PET-MAD-S 1.6, 6 runs (108 to 109 atoms): 3,217 to 7,273 s each on 4 vCPUs (AMD EPYC, Intel Xeon).", "r²SCAN+rVV10 relaxation in VASP, 5 runs (108 to 109 atoms): 199 to 501 s each on 16 vCPUs (AMD EPYC, Intel Xeon).", "a step, with no result, 3 runs: 48 to 2,182 s each on 16 vCPUs (AMD EPYC, Intel Xeon).", "r²SCAN+rVV10 elastic constants in VASP, 5 runs (108 to 109 atoms): 444 to 1,117 s each on 16 vCPUs (AMD EPYC, Intel Xeon).", "HSE06 levels in VASP, 3 runs (108 atoms): 72 to 150 s each on 16 vCPUs (AMD EPYC, Intel Xeon).", "r²SCAN optical spectrum in VASP, 3 runs (108 atoms): 247 to 473 s each on 16 vCPUs (AMD EPYC, Intel Xeon)."]}